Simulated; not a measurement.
{"material": "amorphous SiO₂/largely crystalline HfO₂ with an oxide layer of 50% Bi and 50% Ge", "family": "dipole layers between amorphous silica and largely crystalline hafnia", "design": {"dopant": "Ge", "codopant": "Bi", "share": 50}, "added_cations_1e14_per_cm2": {"Bi": 3.63, "Ge": 3.63}, "method": "Learned potentials made this structure. NEP89 quenched the two films, and PET-MAD relaxed them, and then, with every mass set to 25 u, melted the middle of the stack at 5000 K, held it at 3200 K for 4.5 ps, cooled it to 1400 K in 9 ps and then to 100 K, and relaxed it. r²SCAN at 500 eV (PAW, Γ point, dipole correction) then relaxed it for up to 12 steps, towards 0.12 eV/Å. Atoms tagged 0 stayed where the potentials put them, and those tagged 2 moved as one body. The undoped stacks' and crystalline oxides' values were calculated beforehand in the DFT code, with the same PAW files. A threshold shift is the vacuum step of a blank, which is the same stack with a layer of HfO₂, less this stack's.", "check_against_measurements": "This method missed its check: for six elements, differences between mean shifts were 0.32 V off, where 0.25 was allowed and predicting no change gives 0.44. That supports a large change's direction, and not its size. The other quantities are unchecked. No measured shift was compared for Bi. No measured shift was compared for Ge.", "limits": "There is no silicon channel, gate metal or fixed charge, and the layer was put at the interface by hand. The potentials have no explicit long-range electrostatics. PET-MAD's energies favour large dipoles more than r²SCAN's do, so it probably exaggerates differences between layers. The slab's free faces can set its gap. The melt's height is fixed by an assumed volume for each oxide, which the added thickness mostly repeats.", "note": "This is one small glass. Its step scatters from glass to glass by 0.6 to 1.2 V, depending on the layer, so only the mean of many is a prediction. A state's shares are as the DFT code divides it among the atoms, and another division would give other shares.", "zero_of_the_shifts": "The blank only adds HfO₂ to HfO₂, which should shift nothing, yet its vacuum step lies 0.26 ± 0.05 V from that of the stack with no layer, for an unknown cause. So the zero of these shifts is unsure by about that much, and those from the blank were mostly more negative than the measured ones.", "threshold_shift_of_all_cells_V": {"mean": -0.493, "standard_error": 0.067, "cells": 128, "mean_from_the_stack_with_no_layer": -0.228}, "r2SCAN": {"vacuum_step_hafnia_less_silica_eV": -1.149, "slab_gap_eV": 4.18, "highest_filled_state_shares": {"Si": 0.01, "O": 0.87, "Hf": 0.04, "Ge": 0.0, "Bi": 0.08}, "lowest_empty_state_shares": {"Si": 0.02, "O": 0.51, "Hf": 0.08, "Ge": 0.16, "Bi": 0.22}, "threshold_shift_V": -0.545, "largest_force_left_eV_per_angstrom": 0.103, "dopants": {"Bi": {"effective_coordination_number": 4.12, "oxygen_bond_angstrom": 2.243, "share_of_its_oxygens_on_Si": 0.31, "share_of_its_oxygens_on_Hf": 0.56}, "Ge": {"effective_coordination_number": 4.34, "oxygen_bond_angstrom": 1.788, "share_of_its_oxygens_on_Si": 0.38, "share_of_its_oxygens_on_Hf": 0.31}}, "Si_O_Si_bridges": 41, "oxygens_on_one_Si": 14, "O_O_bonds": 0}, "structure_from_the_learned_potentials": {"cell_angstrom": [10.5, 10.5, 30.0], "elements": "Si O O O O O Si O O O O O Si Si O Si O O O Si O O O Si O Si Si Si O O Si Si O Si Si Si O O O Si Si O Si O O Si O O O O O Si O Si O O O O Si O Si O Si O O O O O O O O O O O O O O O Hf Hf O O O O O Hf Hf Hf Hf O O O O O O O Hf O Hf Hf O Hf O Hf Hf O O O O O Hf O O O O O O Hf O O O Hf O O Hf Hf O Hf O O Hf O Hf Hf O Hf O O O O O O Hf Hf O Ge Ge O O O Ge O Bi O O O O O Bi O Ge O O Bi Bi O", "tags": "1101111100111111100001001000011101100010000010000010101010100010111001111112221212212121112122112122222122211121121221121211111222122122111222111111111111111111111111", "positions_angstrom": [[9.456, 2.759, 11.775], [0.254, 4.915, 15.209], [5.498, 1.942, 8.062], [4.293, 6.549, 13.184], [8.02, 3.521, 11.492], [2.308, 8.277, 13.45], [2.227, 6.48, 9.708], [8.199, 4.668, 15.716], [8.62, 5.064, 6.962], [3.021, 6.167, 8.268], [1.821, 5.737, 12.772], [6.302, 5.673, 11.051], [2.481, 8.718, 15.058], [6.606, 4.256, 11.808], [4.064, 8.813, 15.375], [8.285, 7.65, 13.218], [3.04, 7.155, 10.968], [2.45, 4.68, 6.059], [6.457, 4.384, 8.291], [3.416, 8.642, 6.523], [3.221, 0.674, 7.702], [8.22, 6.089, 9.458], [1.993, 8.897, 7.319], [6.089, 3.212, 7.24], [9.119, 6.362, 13.755], [8.752, 9.887, 7.584], [2.376, 6.126, 6.753], [6.188, 8.374, 8.074], [5.011, 3.895, 6.236], [2.688, 3.398, 11.837], [1.511, 4.505, 11.759], [3.947, 2.429, 11.606], [9.232, 0.253, 6.285], [7.21, 6.911, 10.449], [9.363, 5.755, 15.254], [0.744, 7.982, 7.846], [3.233, 3.182, 8.055], [9.786, 8.64, 7.757], [1.051, 7.554, 9.372], [7.53, 5.58, 8.078], [8.826, 3.444, 6.863], [0.48, 1.343, 7.902], [0.002, 1.269, 6.342], [3.533, 9.895, 5.493], [1.562, 5.099, 10.242], [3.462, 3.5, 6.455], [7.404, 2.807, 6.392], [4.726, 8.61, 7.456], [8.807, 0.345, 8.903], [3.287, 2.171, 5.548], [3.975, 3.871, 18.654], [3.953, 1.818, 8.604], [9.274, 1.633, 12.901], [2.821, 0.724, 6.096], [5.361, 3.24, 11.591], [9.991, 2.781, 5.936], [4.347, 0.925, 15.845], [9.069, 2.975, 8.405], [2.856, 6.977, 12.599], [6.768, 6.92, 7.656], [9.789, 1.638, 8.962], [0.836, 6.633, 6.915], [1.235, 4.116, 16.227], [7.237, 9.408, 7.41], [3.821, 1.636, 10.187], [10.125, 1.974, 10.489], [0.077, 3.882, 12.14], [3.229, 7.18, 5.842], [1.272, 0.677, 5.581], [8.093, 7.544, 11.62], [6.802, 7.624, 13.938], [6.346, 8.132, 9.72], [5.648, 5.491, 15.591], [1.002, 6.781, 19.535], [1.158, 3.823, 20.044], [10.123, 5.412, 24.458], [2.066, 5.418, 24.497], [7.634, 3.67, 22.689], [2.428, 5.095, 19.27], [0.918, 0.163, 24.078], [8.139, 10.429, 19.097], [10.16, 3.662, 22.501], [2.067, 8.912, 24.497], [9.059, 1.845, 20.898], [4.868, 5.424, 24.439], [9.944, 0.191, 20.159], [3.498, 8.917, 22.963], [9.786, 3.625, 20.294], [4.842, 7.294, 20.346], [5.168, 0.08, 18.833], [4.869, 1.923, 24.441], [9.232, 8.946, 20.912], [10.16, 7.164, 22.501], [4.909, 7.169, 22.481], [1.39, 0.178, 19.8], [8.47, 7.229, 18.87], [8.751, 5.42, 22.985], [6.309, 0.427, 13.674], [8.75, 1.92, 22.985], [0.918, 7.165, 24.08], [7.636, 7.172, 22.69], [6.159, 0.172, 24.073], [4.868, 8.921, 24.437], [5.046, 9.558, 16.957], [0.92, 3.664, 24.08], [2.38, 0.164, 22.679], [4.908, 3.667, 22.485], [6.802, 10.386, 16.294], [3.574, 8.953, 20.792], [3.668, 5.4, 20.898], [6.16, 3.671, 24.072], [0.498, 2.64, 16.471], [3.499, 6.943, 18.742], [7.308, 5.422, 24.502], [9.26, 0.364, 15.348], [2.382, 3.667, 22.683], [10.123, 8.92, 24.457], [3.332, 0.262, 19.826], [1.468, 5.096, 17.501], [2.07, 1.913, 24.497], [10.234, 1.44, 18.504], [6.16, 7.172, 24.07], [8.99, 5.375, 20.907], [2.871, 1.573, 17.983], [6.596, 0.107, 20.259], [4.105, 2.799, 16.837], [3.704, 1.982, 20.811], [3.5, 1.916, 22.965], [7.311, 1.923, 24.507], [7.632, 0.173, 22.691], [9.76, 7.118, 20.352], [7.308, 8.923, 24.503], [3.498, 5.419, 22.965], [5.091, 3.594, 20.384], [2.38, 7.167, 22.678], [8.75, 8.922, 22.984], [6.389, 2.172, 20.268], [0.243, 9.218, 18.043], [8.868, 4.108, 18.57], [4.907, 0.17, 22.484], [10.128, 1.914, 24.454], [10.158, 0.16, 22.498], [1.823, 7.836, 17.918], [1.27, 0.546, 17.442], [6.187, 8.028, 17.538], [5.734, 6.265, 14.049], [6.56, 3.853, 15.289], [3.867, 1.298, 12.786], [7.618, 2.428, 14.913], [1.611, 10.108, 15.443], [7.556, 0.675, 14.909], [5.02, 3.045, 14.643], [8.496, 8.776, 17.29], [8.947, 9.064, 13.538], [2.933, 9.534, 17.888], [6.012, 5.52, 19.875], [6.096, 3.36, 16.988], [6.61, 4.773, 13.387], [8.874, 2.522, 17.161], [1.847, 7.55, 15.986], [4.886, 1.334, 14.202], [2.723, 3.693, 15.759], [9.27, 6.924, 16.341], [7.06, 5.794, 17.987], [10.46, 0.014, 13.612], [6.25, 8.659, 20.524]]}, "structure_after_r2SCAN": {"cell_angstrom": [10.5, 10.5, 30.0], "elements": "Si O O O O O Si O O O O O Si Si O Si O O O Si O O O Si O Si Si Si O O Si Si O Si Si Si O O O Si Si O Si O O Si O O O O O Si O Si O O O O Si O Si O Si O O O O O O O O O O O O O O O Hf Hf O O O O O Hf Hf Hf Hf O O O O O O O Hf O Hf Hf O Hf O Hf Hf O O O O O Hf O O O O O O Hf O O O Hf O O Hf Hf O Hf O O Hf O Hf Hf O Hf O O O O O O Hf Hf O Ge Ge O O O Ge O Bi O O O O O Bi O Ge O O Bi Bi O", "tags": "1101111100111111100001001000011101100010000010000010101010100010111001111112221212212121112122112122222122211121121221121211111222122122111222111111111111111111111111", "positions_angstrom": [[9.53, 2.759, 11.767], [0.504, 5.223, 15.205], [5.498, 1.942, 8.062], [4.427, 6.466, 13.124], [8.1, 3.519, 11.48], [2.548, 8.311, 13.344], [2.241, 6.473, 9.703], [8.431, 4.754, 15.68], [8.62, 5.064, 6.962], [3.021, 6.167, 8.268], [1.931, 5.75, 12.749], [6.404, 5.712, 11.053], [2.796, 8.719, 14.947], [6.704, 4.291, 11.802], [4.38, 8.877, 15.246], [8.397, 7.713, 13.14], [3.132, 7.124, 10.912], [2.45, 4.68, 6.059], [6.457, 4.384, 8.291], [3.416, 8.642, 6.523], [3.221, 0.674, 7.702], [8.265, 6.106, 9.424], [1.993, 8.897, 7.319], [6.089, 3.212, 7.24], [9.25, 6.425, 13.649], [8.752, 9.887, 7.584], [2.376, 6.126, 6.753], [6.188, 8.374, 8.074], [5.011, 3.895, 6.236], [2.759, 3.403, 11.829], [1.578, 4.509, 11.764], [4.043, 2.465, 11.605], [9.232, 0.253, 6.285], [7.287, 6.951, 10.428], [9.525, 5.892, 15.173], [0.744, 7.982, 7.846], [3.233, 3.182, 8.055], [9.786, 8.64, 7.757], [1.068, 7.557, 9.373], [7.53, 5.58, 8.078], [8.826, 3.444, 6.863], [0.48, 1.343, 7.902], [0.002, 1.269, 6.342], [3.533, 9.895, 5.493], [1.571, 5.1, 10.245], [3.462, 3.5, 6.455], [7.404, 2.807, 6.392], [4.726, 8.61, 7.456], [8.807, 0.345, 8.903], [3.287, 2.171, 5.548], [4.224, 3.855, 18.672], [3.953, 1.818, 8.604], [9.363, 1.583, 12.848], [2.821, 0.724, 6.096], [5.441, 3.3, 11.566], [9.991, 2.781, 5.936], [4.571, 0.971, 15.81], [9.069, 2.975, 8.405], [3.006, 6.952, 12.547], [6.768, 6.92, 7.656], [9.789, 1.638, 8.962], [0.836, 6.633, 6.915], [1.456, 4.43, 16.258], [7.237, 9.408, 7.41], [3.87, 1.659, 10.192], [10.185, 1.992, 10.466], [0.159, 3.862, 12.171], [3.229, 7.18, 5.842], [1.272, 0.677, 5.581], [8.221, 7.623, 11.535], [6.905, 7.672, 13.818], [6.38, 8.148, 9.711], [5.851, 5.568, 15.578], [1.416, 6.807, 19.646], [1.414, 3.798, 19.887], [10.483, 5.498, 24.449], [2.426, 5.504, 24.488], [7.994, 3.756, 22.68], [2.748, 5.111, 19.315], [1.278, 0.248, 24.069], [8.358, 10.53, 19.186], [10.52, 3.747, 22.492], [2.427, 8.997, 24.488], [9.45, 1.967, 20.86], [5.227, 5.51, 24.43], [10.205, 0.288, 20.102], [3.858, 9.002, 22.954], [10.066, 3.776, 20.316], [5.155, 7.343, 20.325], [5.427, 0.142, 18.78], [5.229, 2.009, 24.432], [9.595, 9.04, 20.89], [10.52, 7.25, 22.492], [5.268, 7.254, 22.472], [1.648, 0.111, 19.716], [8.853, 7.234, 18.824], [9.111, 5.505, 22.976], [6.538, 0.555, 13.59], [9.11, 2.006, 22.976], [1.278, 7.25, 24.071], [7.996, 7.257, 22.681], [6.518, 0.258, 24.064], [5.227, 9.007, 24.428], [5.316, 9.621, 16.878], [1.279, 3.749, 24.071], [2.74, 0.25, 22.67], [5.267, 3.753, 22.475], [7.071, 10.459, 16.192], [3.935, 9.037, 20.768], [3.974, 5.445, 20.895], [6.52, 3.756, 24.063], [0.652, 3.056, 16.609], [3.881, 6.916, 18.725], [7.667, 5.507, 24.493], [9.531, 0.47, 15.255], [2.742, 3.753, 22.673], [10.483, 9.006, 24.448], [3.582, 0.334, 19.777], [1.767, 5.459, 17.505], [2.429, 1.999, 24.488], [10.466, 1.15, 18.203], [6.52, 7.257, 24.06], [9.33, 5.524, 20.908], [3.116, 1.514, 17.934], [6.775, 0.142, 20.274], [4.299, 2.844, 16.829], [4.012, 2.016, 20.799], [3.859, 2.002, 22.956], [7.67, 2.009, 24.498], [7.992, 0.259, 22.682], [10.147, 7.235, 20.325], [7.667, 9.009, 24.494], [3.858, 5.505, 22.956], [5.42, 3.638, 20.373], [2.739, 7.252, 22.669], [9.11, 9.008, 22.974], [6.71, 2.228, 20.328], [0.635, 8.993, 17.923], [9.064, 4.126, 18.609], [5.266, 0.256, 22.475], [10.487, 1.999, 24.444], [10.518, 0.246, 22.489], [2.175, 7.657, 17.814], [1.606, 0.272, 17.376], [6.525, 8.141, 17.469], [5.874, 6.298, 14.02], [6.761, 3.931, 15.299], [4.032, 1.36, 12.802], [7.829, 2.519, 14.905], [1.883, 10.072, 15.349], [7.816, 0.769, 14.804], [5.208, 3.113, 14.652], [8.693, 8.858, 17.298], [9.042, 9.137, 13.491], [3.265, 9.432, 17.805], [6.338, 5.531, 19.877], [6.295, 3.436, 16.991], [6.765, 4.811, 13.37], [9.174, 2.56, 17.112], [2.241, 7.515, 15.851], [5.111, 1.41, 14.177], [2.932, 3.875, 15.864], [9.321, 7.116, 16.176], [7.421, 5.786, 17.995], [10.634, -0.006, 13.522], [6.594, 8.662, 20.471]]}, "run_times": ["melt and quench of 2 cells with the learned potential PET-MAD, 64 runs (166 atoms): 2,166 to 7,622 s each on 4 vCPUs (AMD EPYC, Intel Xeon).", "r²SCAN relaxation, 128 runs (166 atoms): 136 to 1,329 s each on 16 vCPUs (AMD EPYC, Intel Xeon).", "HSE06 single point, 4 runs (166 atoms): 404 to 640 s each on 16 vCPUs (AMD EPYC, Intel Xeon)."]}